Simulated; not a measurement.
{"formula": "C22H24N6O12Zn2", "space_group": "P-1", "property": "band gap under pressure", "method": {"name": "r²SCAN+rVV10, from cells of slightly less and more volume with the shape and atoms relaxed, at 0 K", "program": "dft", "known_error": "In our tests of r²SCAN on nine mostly stiff crystals without moments, the gap's dE/d ln V was on average 1.0 eV from the measured one and its dE/dP 7 meV per GPa, though a soft crystal's error per GPa can be many times that."}, "notes": ["Its molecules, chains or layers are only weakly bound to one another, so the modulus, and any slope per GPa, is rough.", "The remaining notes are on the crystal's structure and ground state.", "The gap in r²SCAN+rVV10 is typically 20 to 30% too narrow, by our tests."], "caution": "Some of these results are doubtful; see the notes after them.", "structure": {"cell": {"a": 7.199, "b": 9.241, "c": 10.043, "alpha": 82, "beta": 70.67, "gamma": 73.05}, "sites": [["N", "2i", -0.0002, 0.2574, 0.346], ["N", "2i", 0.0134, 0.6567, 0.864], ["N", "2i", 0.1288, 0.1489, 0.2523], ["H", "2i", 0.0368, 0.6255, 0.0665], ["H", "2i", 0.1916, 0.5224, 0.6837], ["H", "2i", 0.1636, 0.9572, 0.9774], ["H", "2i", 0.2055, 0.1513, 0.0277], ["H", "2i", 0.2253, 0.4967, 0.9403], ["H", "2i", 0.2121, 0.9606, 0.3198], ["H", "2i", 0.2394, 0.9159, 0.4646], ["H", "2i", 0.2811, 0.2556, 0.7762], ["H", "2i", 0.3634, 0.723, 0.0679], ["H", "2i", 0.3835, 0.4672, 0.1038], ["H", "2i", 0.494, 0.8272, 0.5518], ["H", "2i", 0.4946, 0.7375, 0.2748], ["Zn", "2i", 0.0107, 0.7428, 0.4457], ["C", "2i", 0.0647, 0.5564, 0.9787], ["C", "2i", 0.0846, 0.6269, 0.7257], ["C", "2i", 0.1196, 0.204, 0.1269], ["C", "2i", 0.1883, 0.0501, 0.7079], ["C", "2i", 0.2729, 0.442, 0.3862], ["C", "2i", 0.2814, 0.8783, 0.9041], ["C", "2i", 0.3144, 0.9086, 0.759], ["C", "2i", 0.3909, 0.7451, 0.955], ["C", "2i", 0.4309, 0.3307, 0.2847], ["C", "2i", 0.4614, 0.8044, 0.6647], ["C", "2i", 0.4679, 0.3604, 0.1398], ["O", "2i", 0.0814, 0.1539, 0.79], ["O", "2i", 0.1938, 0.0604, 0.5781], ["O", "2i", 0.1945, 0.3952, 0.5103], ["O", "2i", 0.2283, 0.578, 0.3389], ["O", "2i", 0.2433, 0.8691, 0.3813], ["O", "2i", 0.3716, 0.3089, 0.7888]], "relaxed_in": "r²SCAN+rVV10", "starting_structure": "a measured one from the Crystallography Open Database"}, "values": {"gap_slope_with_pressure_meV_per_GPa": -41.5, "gap_slope_with_log_volume_eV": 0.77, "least_direct_gap_slope_with_log_volume_eV": 0.74, "hydrostatic_bulk_modulus_GPa": 18.5}, "ground_state": {"method": "r²SCAN+rVV10", "program": "dft", "energy_above_hull_meV_per_atom": 180, "band_gap_eV": 3.85, "magnetic_order": "none"}, "notes_on_the_results": {"notes": ["With 2% less and more volume (steps of 0.02 in ln V), and the shape and atoms relaxed, the pressure changes by +0.40 and −0.34 GPa, which is a bulk modulus of 18.5 GPa. Each 1% of volume changes a by 0.65%, b by 0.16% and c by 0.46%, and the angles too.", "The r²SCAN+rVV10 gap changes by −15 meV when squeezed and by +16 meV when stretched, so dE/d ln V is 0.77 eV and dE/dP is −41.5 meV per GPa.", "The least direct gap changes by −15 meV when squeezed and by +15 meV when stretched, so its dE/d ln V is 0.74 eV and its dE/dP is −40.1 meV per GPa.", "A slope of under 1 eV in the volume is within the method's error, so even its sign is unsure."]}, "run_times": {"this_property": ["r²SCAN+rVV10 relaxation in a fixed cell, 9 runs (66 atoms, 80 k-points): from 35 s (1 step) to 2.4 min (10 steps) on 16 vCPUs (AMD EPYC), summing to 16 min.", "r²SCAN+rVV10 single point with band energies, 3 runs (66 atoms, 18 k-points, bands at 66 k-points): 22 to 32 s each on 16 vCPUs (AMD EPYC), summing to 83 s.", "Together these used 4.5 vCPU-hours."]}}